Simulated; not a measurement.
{"formula": "FeCo", "space_group": "Imma", "property": "Bader charges", "method": {"name": "r²SCAN, with Bader's analysis of the density", "program": "our DFT code", "known_error": "In our tests on over 100 crystals, our DFT code's and VASP's mean charges of an element differed by 0.01 e in the median, and by about 0.3 e at most, in perchlorates, where our DFT code's match a calculation with all the electrons."}, "notes": ["A Bader charge is not an oxidation state: in a salt it's usually smaller, and in an alloy it also counts how the atoms share the space.", "Our own script averages the atoms' charges, and gives any maximum of the density on a bond between two like atoms of a non-metal or metalloid to those atoms.", "Electrons between the atoms, as in an electride, count as an atom's unless the density has a maximum there.", "The remaining notes are on the crystal's structure and ground state.", "r²SCAN puts the magnetic metals Cr, Fe and Co too low in energy beside many of their compounds, so one that has been made can seem unstable, most of all where that element is among its competing phases.", "r²SCAN can give a metal moments that are too large, or that the real one lacks, and can choose the wrong order."], "values": {"mean_charges_e": {"Fe": 0.19, "Co": -0.19}, "mean_basin_volumes_Å3": {"Fe": 11.1, "Co": 11.7}}, "structure": {"cell": {"a": 2.826, "b": 4.009, "c": 8.038}, "sites": [["Fe", "4e", 0, 0.25, 0.1222], ["Co", "4e", 0, 0.25, 0.6254]], "relaxed_in": "r²SCAN", "starting_structure": "a calculated one from the Alexandria database"}, "ground_state": {"method": "r²SCAN", "program": "our DFT code", "energy_above_hull_meV_per_atom": 54, "magnetic_order": "ferromagnetic"}, "notes_on_the_results": {"notes": ["The remaining notes are on the crystal's structure and ground state.", "The crystal lies 54 meV per atom above another structure of this formula, a measured one (COD 9004229) in space group Pm-3m."]}, "run_times": {"this_property": ["Our DFT code, r²SCAN single point with Bader charges (4 atoms, 5,184 k-points, spin-polarised): 53 s on 16 vCPUs (AMD EPYC)."]}}